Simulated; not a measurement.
{"formula": "Li2Pt(IO3)6", "space_group": "P3", "property": "point defect", "of": {"defect": "F on O's site", "site": ["O", "3d", 0.2189, 0.1233, 0.2195]}, "method": {"name": "r²SCAN supercell at one k-point, searched from several starting structures in PBEsol, corrected for its size, and set against HSE06's band edges", "program": "VASP 6.6.1, with our DFT code for the band edges and the permittivity, and pydefect 0.10.1 for the correction"}, "notes": ["Only the nearest neighbours are listed, so longer bonds may be left out. In such a compound of Pt, HSE06's gap may be too wide as well as too narrow, and the levels' depths err with it. The edges' error also passes into the formation energies of charged states, and of those with a shallow or localised carrier.", "The remaining notes are on the crystal's structure and ground state.", "In our tests on compounds of Rh, Ir, Pd, Pt or Au with oxygen or a halogen, the gap in r²SCAN was typically 30 to 50% narrower than HSE06's, which may itself be too wide."], "caution": "Some of these results are doubtful; see the notes after them.", "values": {"host_band_gap_eV": 3.54, "stable_charges": [1], "further_charges_may_be_stable": true, "transition_levels": [], "formation_energy_with_fermi_level_at_valence_band_top_eV": {"+1": -0.96}, "formation_energy_with_fermi_level_in_mid_gap_eV": 0.81, "growth_for_these_energies": {"chemical_potentials_from_elements_at_0_K_eV": {"F": -2.19, "O": 0.0}, "in_equilibrium_with": ["solid PtO₂ from the Materials Project", "solid LiIO₃ from the Materials Project", "solid LiF from the Materials Project"]}}, "structure": {"cell": {"a": 9.285, "c": 5.289}, "sites": [["Li", "1a", 0, 0, 0], ["Li", "1b", "1/3", "2/3", 0.4549], ["Pt", "1c", "2/3", "1/3", 0.553], ["I", "3d", 0.0072, 0.3612, 0.9132], ["I", "3d", 0.3048, 0.3024, 0.4236], ["O", "3d", 0.057, 0.2149, 0.7768], ["O", "3d", 0.1135, 0.5337, 0.6994], ["O", "3d", 0.1717, 0.7229, 0.2343], ["O", "3d", 0.2189, 0.1233, 0.2195], ["O", "3d", 0.463, 0.2088, 0.7655], ["O", "3d", 0.5294, 0.3875, 0.3231]], "relaxed_in": "r²SCAN", "starting_structure": "a guess, made by putting other elements into another crystal's structure, and relaxing or resizing it with learned potentials"}, "ground_state": {"method": "r²SCAN", "program": "our DFT code", "energy_above_hull_meV_per_atom": 0, "magnetic_order": "none"}, "notes_on_the_results": {"notes": ["Charges from +1 to −1 were calculated, in a supercell of 81 atoms whose images lie 10.7 Å apart. There, at one mean-value k-point, away from Γ, VASP relaxed 13 defect structures with PBEsol, and then, with r²SCAN, the best at each charge that the defect held. A relaxation stops, often at its first step in the second functional, once it is predicted to gain under 4 meV more in the first or 8 meV in the second, and that gain is counted. One that runs out of steps may have up to 50 meV left. The size correction (after Kumagai and Oba) uses a static permittivity of 7.0 to 9.1 by axis. Of three sites it is on the one that is lowest at a charge of +1, by 0.27 and 0.72 eV in PBEsol. Its other charges were started only there, and on another site its levels may differ. Of the six sites that O has, only three were calculated.", "Aligned by the mean electrostatic potential, HSE06's valence-band top lies 0.78 eV below r²SCAN's, and its conduction-band bottom 0.40 eV above r²SCAN's, whose gap is 2.35 eV with the supercell's settings. These values leave out spin–orbit coupling, which narrows the ground state's gap by 0.04 eV. Unless it is said below, a deep level stays put while those edges move, so its depth changes by that edge's shift.", "At a charge of +1, it has 1 I at 2.01 Å and 1 Li at 2.24 Å, where O had 1 I at 1.80 Å and 1 Li at 2.11 Å, and lies 0.3 Å off the site. At a charge of −1, it has 1 Li at 2.03 Å and 2 I at 2.35 Å, where O had 1 I at 1.80 Å and 1 Li at 2.11 Å, and lies 0.5 Å off the site, and one O atom has moved 0.9 Å towards the defect's site.", "By these energies the crystal can't form from I₂ and O₂ at 1000 K and 1 bar (−1.06 eV for I and −1.10 eV for O), so the growth that needs the least of those gases is taken, whether or not it is the best.", "The following capture's numbers are only for information, and aren't settled, since the energy of one of its two charges isn't. At a charge of −1 the defect can capture a hole from the valence-band top, which frees 2.26 eV. The atoms then move, by 4.3 amu^½ Å in mass-weighted distance, and give 0.68 eV to phonons, so the emission peaks at 1.58 eV. Of that relaxation, 0.16 eV is the correction for the cell's size, mostly for the ions' polarisation beyond it. The motion and its forces are only those within the cell. By the forces that set off that motion, the phonons' mean energy is 53 meV, and so the Huang–Rhys factor is 13. That makes the band 0.45 eV wide at half its height in the cold, and 0.51 eV at 300 K. The two states' parabolas cross 0.92 eV up, which is the classical barrier to capture without light. Any error in HSE06's gap passes into these energies. This capture is at the level (0/−1), 2.26 eV above the valence-band top and 1.28 eV below the conduction-band bottom. That isn't among the levels above, since the state at a charge of 0 misses being stable by 0.11 eV where it comes nearest. In that state, with one unpaired electron and 46% of the atoms' spin on one I, it has 1 Li at 1.98 Å and 2 I at 2.32 to 2.45 Å, where O had 1 I at 1.80 Å and 1 Li at 2.11 Å, and lies 0.3 Å off the site.", "At a charge of −1, but for the move of the conduction-band bottom to HSE06's, electrons are bound hardly more deeply than in the perfect crystal, if at all, and may lie on the host. So that charge isn't counted. Whether a charge more negative than +1 is stable isn't known, since that turns on an energy that this method can't give.", "These numbers aren't settled, and are only for information. With the Fermi level at the valence-band top, the formation energy came out at 1.51 eV at a charge of 0 and 3.77 eV at −1. Counted from the valence-band top, the runs put the level (+1/−1) at 2.37 eV.", "With the Fermi level less than 0.96 eV above the valence-band top its energy is below zero, so it would form until it had pushed the Fermi level back."], "on_the_method": {"known_error": "Twenty donors' levels were 0.15 eV from measured ones on average, but the seven deeper than 0.1 eV were 0.4 off and the worst 1.4; formation energies were 0.5 eV off for Schottky and Frenkel pairs, nearly all in halides, and a like calculation of neutral oxygen vacancies was 0.8 eV off."}}, "run_times": {"this_property": ["Our DFT code, r²SCAN single point (27 atoms, 36 k-points): 47 s on 4 vCPUs (Intel Xeon).", "Our DFT code, HSE06 single point with band energies (27 atoms, 36 k-points, bands at 4 k-points): 3.2 min on 16 vCPUs (AMD EPYC).", "Our DFT code, r²SCAN single point with band energies (27 atoms, 48 k-points, bands at 4 k-points): 47 s on 4 vCPUs (Intel Xeon).", "Our DFT code, r²SCAN DFPT Γ-point phonons, permittivity and Born charges with their ground state (27 atoms, 36 k-points, further k-points of its own for the field's response): 3.4 min on 16 vCPUs (Intel Xeon).", "pydefect, finite-size charge corrections, 13 runs: 2 to 3 s each on 4 vCPUs (Intel Xeon), summing to 27 s.", "Its runs, timed or not, include those on the perfect crystal, and any on an element, but not those behind its hull of competing phases."]}}